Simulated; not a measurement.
{"formula": "HfVZn4", "space_group": "F-43m", "property": "orbital make-up of the electronic states", "method": {"name": "r²SCAN, with Löwdin's projections of the states", "program": "our DFT code", "known_error": "In our tests on 61 crystals, our DFT code and VASP agreed within 0.05 eV on a centre and 1 point on a share nine times in ten, but another choice of orbitals often changes a share by 10 to 60% of itself, and typically moves a centre by 0.1 eV, or by 0.3 for an early metal's d and 0.7 for a metal's p."}, "notes": ["Our DFT code projects the states on free atoms' orbitals, made orthogonal by Löwdin's method, and our own script averages over energy, so counts and shares are approximate.", "A shell's centre is the mean energy of the middle 80% of its filled states, over all its element's atoms, and its marks are the means around their 10% and 90% points. Its count includes its share of the bonds, so a formally empty shell has one too.", "In our tests against measurement (in arXiv:1505.05245 and arXiv:2007.11150), r²SCAN put the d states of Zn and Cd 1.6 to 3.2 eV too high.", "Energies are from the Fermi level, and states are counted down to −17 eV. A shell may have gaps between its marks, so its centre is a mean and needn't be a level. Weight in a distant band can pull a mark far out, and the centre too.", "Densities of states are of both spins, and are converged to about 5%, except beside narrow peaks and in dips. Those at the Fermi level are averaged over about 0.1 eV, so beside a steep edge they take in its tail.", "The rest of the states lies in shells that aren't named, such as most elements' outer s, or in no orbital, as between the atoms. Most metals' empty p shells aren't projected on, so their neighbours' counts and shares take in part of that weight.", "These states are calculated without spin–orbit coupling, which would split Hf 5d.", "The remaining notes are on the crystal's structure and ground state.", "r²SCAN can give a metal moments that are too large, or that the real one lacks, and can choose the wrong order."], "values": {"filled_shells": {"Hf 5d": {"electrons_per_atom": 3.7, "centre_eV": -2.43, "lower_mark_eV": -6.7, "upper_mark_eV": -0.8}, "V 3d": {"electrons_per_atom": 4.1, "centre_eV": -1.58, "lower_mark_eV": -3.5, "upper_mark_eV": -0.6}, "Zn 3d": {"electrons_per_atom": 9.9, "centre_eV": -7.79, "lower_mark_eV": -8.5, "upper_mark_eV": -7.2}}, "states_at_the_fermi_level_per_eV_per_atom": 0.35, "mean_states_per_eV_per_atom_in_ranges_from_the_fermi_level": {"−1.5 to 0 eV": 0.48, "−0.3 to 0 eV": 0.33, "0 to 0.3 eV": 0.53, "0 to 1.5 eV": 0.58}, "shares_at_the_fermi_level_percent": {"V 3d": 42, "Hf 5d": 27, "Zn 3d": 2, "the rest": 29}, "states_at_the_fermi_level_per_eV_per_atom_of_its_element": {"Hf 5d": 0.57, "V 3d": 0.89, "Zn 3d": 0.01}}, "structure": {"cell": {"a": 7.124}, "sites": [["Hf", "4a", 0, 0, 0], ["V", "4c", 0.25, 0.25, 0.25], ["Zn", "16e", 0.6249, 0.6249, 0.6249]], "relaxed_in": "r²SCAN", "starting_structure": "a calculated one from the Alexandria database"}, "ground_state": {"method": "r²SCAN", "program": "our DFT code", "energy_above_hull_meV_per_atom": 0, "magnetic_order": "ferromagnetic"}, "notes_on_the_results": {"notes": ["Within 1.5 eV of the Fermi level the density of states, per eV and atom and averaged over about 0.1 eV, is highest (1.27) at the lower end of that range. Within 1.5 eV of the Fermi level it is lowest (0.27) at −0.40 eV."]}, "run_times": {"this_property": ["Our DFT code, r²SCAN single point with density of states (6 atoms, 9×9×9 k-mesh, 16×16×16 k-mesh for the density of states, spin-polarised): 75 s on 4 vCPUs (AMD EPYC)."]}}